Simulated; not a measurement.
{"formula": "MnRh6Sn", "space_group": "P4/mmm", "property": "relaxed structure and formation energy", "method": {"name": "r²SCAN", "program": "dft", "known_error": "On magnetic metals in our tests, it missed measured formation enthalpies by 0.08 eV per atom and volumes by 2% on average. Its competing phases and elements may have used any of our builds. Put on one zero, their energies agreed within 0.13 meV per atom in nine of ten, but about one magnetic run in fifty ended in another state."}, "notes": ["A learned potential took the relaxation's first steps, and DFT finished it. No distortion of lower symmetry was looked for, except any that an order of spins or orbitals brings, so the crystal may be unstable against one.", "The values with spin–orbit coupling rest on a further run, with no atom moved and the spins started along c. All the others leave it out.", "The hull is built from a list of measured and predicted phases of these elements, in the same method. Most of those were relaxed by a learned potential and then loosely by DFT, which in a few left the potential's cell as it was.", "In our tests the cohesive energies of 22 transition metals missed by 0.4 eV per atom on average, and a compound carries its elements' errors in proportion.", "The states at the Fermi level are averaged over about 0.1 eV.", "A label such as Rh1 counts that element's sites, in the structure's order.", "The formation energy is relative to antiferromagnetic δ-Mn (lower in r²SCAN than its usual form), fcc Rh and grey Sn.", "Our list of phases has no other structure of this formula, so none was compared.", "r²SCAN puts grey tin, the reference for Sn, about 0.1 eV per atom too far below white tin, the metal (against the real difference in Mehl et al., arXiv:2010.07168). So a metal's formation energy can be about 0.1 eV too high for each Sn atom, as our fit to measured intermetallics also finds, with a wide scatter. That changes its energy above the hull only where elemental Sn is a competing phase.", "r²SCAN can give a metal moments that are too large, or that the real one lacks, and can choose the wrong order."], "structure": {"cell": {"a": 3.872, "c": 7.674}, "sites": [["Mn", "1a", 0, 0, 0], ["Rh", "1c", 0.5, 0.5, 0], ["Rh", "1d", 0.5, 0.5, 0.5], ["Rh", "4i", 0, 0.5, 0.2394], ["Sn", "1b", 0, 0, 0.5]], "relaxed_in": "r²SCAN", "before_relaxation": {"source": "a calculated one from the Alexandria database", "space_group": "P4/mmm", "cell": {"a": 3.888, "c": 7.764}, "sites": [["Mn", "1a", 0, 0, 0], ["Rh", "1c", 0.5, 0.5, 0], ["Rh", "1d", 0.5, 0.5, 0.5], ["Rh", "4i", 0, 0.5, 0.2371], ["Sn", "1b", 0, 0, 0.5]]}}, "values": {"formation_energy_eV_per_atom": -0.234, "energy_above_hull_meV_per_atom": 65, "cohesive_energy_eV_per_atom": 5.13, "band_gap_eV": 0.0, "states_at_fermi_level_per_eV_per_atom": 0.85, "unenhanced_sommerfeld_coefficient_mJ_per_K2_per_mol_of_atoms": 2.01, "density_g_per_cm3": 11.42, "volume_Å3_per_atom": 14.38, "magnetic_order": "antiferromagnetic", "kind_of_order_is_decided_in_this_method": true, "net_moment_μB_per_formula_unit": 0.0, "formation_energy_with_spin_orbit_eV_per_atom": -0.231, "band_gap_with_spin_orbit_eV": 0.0, "states_at_fermi_level_with_spin_orbit_per_eV_per_atom": 0.86, "dimensions_of_bonding": 3, "is_polar": false, "nearest_neighbours_Å": {"Mn–Rh": 2.67, "Rh–Rh": 2.67, "Rh–Sn": 2.74}, "neighbours": {"Mn": "12 Rh (8 at 2.67 and 4 at 2.74 Å) [cuboctahedron]", "Rh1": "8 Rh at 2.67 Å and 4 Mn at 2.74 Å [cuboctahedron]", "Rh2": "4 Sn at 2.74 Å and 8 Rh at 2.78 Å [cuboctahedron]", "Rh3": "2 Mn at 2.67 Å, 8 Rh (2 at 2.67, 4 at 2.74 and 2 at 2.78 Å) and 2 Sn at 2.78 Å [cuboctahedron]", "Sn": "12 Rh (4 at 2.74 and 8 at 2.78 Å) [cuboctahedron]"}, "shortest_distances_of_other_pairs_Å": {"Mn–Sn": 3.84, "Mn–Mn": 3.87, "Sn–Sn": 3.87}, "lowest_mixture_of_other_formulas": [{"formula": "Rh2MnSn", "space_group": "Fm-3m", "share_of_atoms": 0.5, "formation_energy_eV_per_atom": -0.597, "structure_is_from": "the Materials Project"}, {"formula": "Rh", "share_of_atoms": 0.5}], "energy_above_that_mixture_meV_per_atom": 65}, "repeats": [{"of": "relaxation and ground state", "report": ["It gave no result. It was stopped before it finished."], "run_times": {"this_calculation": ["The learned potential PET-OMat, finite-difference Hessian to precondition DFT's relaxation, 6 runs: from 9 s to 17 s (both of those: 16 atoms) on 4 vCPUs, summing to 72 s."]}}], "run_times": {"relaxation_and_ground_state": ["The learned potential PET-OMat, first guess at the structure, which DFT may not use (8 atoms): 10 s on 4 vCPUs (AMD EPYC).", "r²SCAN single point, 9 runs (spin-polarised): from 9 s (8 atoms, 72 k-points) to 30 s (8 atoms, 810 k-points) on 4 vCPUs (AMD EPYC), summing to 2.6 min.", "r²SCAN single point, 4 runs (16 atoms, spin-polarised): from 10 s (150 k-points, light settings) to 26 s (400 k-points) on 16 vCPUs (AMD EPYC), summing to 58 s.", "r²SCAN relaxation, 3 runs (spin-polarised): from 12 s (8 atoms, 384 k-points, 6 steps) to 37 s (16 atoms, 400 k-points, 4 steps) on 16 vCPUs (AMD EPYC), summing to 70 s.", "r²SCAN single point with band energies (16 atoms, 400 k-points, bands at 164 k-points, spin-polarised): 45 s on 16 vCPUs (AMD EPYC).", "r²SCAN single point with density of states (16 atoms, 80 k-points, 640-point k-mesh for the density of states, spin-polarised): 26 s on 16 vCPUs (AMD EPYC).", "r²SCAN+SOC single point with density of states (16 atoms, 80 k-points, 640-point k-mesh for the density of states): 94 s on 16 vCPUs (AMD EPYC).", "Together these used 89 vCPU-minutes."]}}